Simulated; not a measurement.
{"formula": "Bi12SiO20", "space_group": "I23", "property": "the gap's shift by zero-point motion and by warming, and its slope", "method": {"name": "the gap with temperature, starting from the crystal as relaxed in r²SCAN", "program": "VASP 6.6.1; our DFT code; the learned potential PET-OMAD; the learned potential PET-MAD", "settings": {"functional": "r2SCAN"}, "run_in": "r²SCAN", "by_quantity": ["band gap: r²SCAN's gap plus its shift to 300 K, by r²SCAN's harmonic phonons, and in part a learned potential's expansion of a structure that it relaxed and DFT didn't", "slope of the gap with temperature, zero-point shift of the gap: r²SCAN's harmonic phonons, and in part a learned potential's expansion of a structure that it relaxed and DFT didn't"], "in_general": "Second-order perturbation theory (Allen, Heine and Cardona, non-adiabatic) shifts the ground state's band edges by PBEsol's or r²SCAN's harmonic phonons, corrected for long polar waves. Thermal expansion comes from a learned potential, which relaxes the crystal itself, and its effect from the ground state's method. Anharmonicity, spin–orbit coupling and excitons are omitted. PBE's zero-point shifts mostly lie within 25% of measured ones (Miglio and others, 2020), and slopes are usually too gentle. A run that names no functional takes r²SCAN where the tool allows that for the crystal, and otherwise PBEsol. In our tests on 15 crystals, r²SCAN's zero-point shifts were 40% over measured ones at the median. PBEsol's shifts are ABINIT's or Quantum ESPRESSO 7.5's, with our own pseudopotentials. r²SCAN's are VASP's, from displaced supercells. Our scripts join the sums and work out α, the expansion, supercells' force constants and, outside ABINIT, the longest waves."}, "structure": {"cell": {"a": 10.147}, "sites": [["Bi", "24f", 0.0162, 0.1759, 0.3178], ["Si", "2a", 0, 0, 0], ["O", "8c", 0.1972, 0.1972, 0.1972], ["O", "8c", 0.4061, 0.4061, 0.4061], ["O", "24f", 0.0136, 0.3667, 0.7503]], "relaxed_in": "r²SCAN", "starting_structure": "a measured one from the Crystallography Open Database"}, "values": {"zero-point_shift_of_the_gap_with_r²SCAN's_phonons_in_meV": -299, "shift_of_the_gap_at_300_K_from_the_static_crystal's_with_r²SCAN's_phonons_in_meV": -412, "change_of_the_gap_with_temperature_near_300_K_with_r²SCAN's_phonons_in_meV/K": -0.639, "change_of_the_gap_with_temperature_near_300_K_at_a_fixed_lattice_with_r²SCAN's_phonons_in_meV/K": -0.643, "zero-point_shift_of_the_gap_at_a_fixed_lattice_with_r²SCAN's_phonons_in_meV": -300, "shift_of_the_gap_at_300_K_at_a_fixed_lattice_with_r²SCAN's_phonons_in_meV": -415, "band_gap_at_300_K_with_r²SCAN's_phonons_in_eV": 2.5, "Fröhlich_coupling_α_of_the_more_strongly_coupled_carrier_with_r²SCAN's_phonons": 3.1}, "notes_on_the_results": {"notes": ["The gap with temperature, by the non-adiabatic theory of Allen, Heine and Cardona in VASP, with r²SCAN's electrons and harmonic phonons in the ground state's own cell. Relaxed again in this calculation, the atoms move by up to 0.01 Å. Between the ground state's band edges this calculation has a gap of 2.88 eV.", "At a fixed lattice, zero-point motion moves the valence edge (at Γ) by +161 meV and the conduction edge (at H) by −139, and so the gap by −300. At 300 K these are +233, −182 and −415 meV.", "For comparison, the long-range field of polar phonons alone would bind a hole by 140 meV (α = 3.1, with ⟨√m⟩² = 1.3 electron masses), and an electron by 126 meV (α = 2.8, with ⟨√m⟩² = 1 electron masses). That is Fröhlich's αħω, with ε∞ = 5.6, ε₀ = 38.9 and a mean polar phonon of 45 meV. The Born charges and ε∞ are by perturbation theory in our DFT code, with r²SCAN.", "The phonons' mean energy is 35 meV. The atoms' root mean square displacements along one axis at 0 and 300 K are, in pm: O 6.2 and 10.9; Si 4.5 and 8.7; Bi 3.3 and 9.7.", "The thermal expansion is by the quasi-harmonic approximation to first order, in the learned potential PET-OMAD, on a structure that the potential relaxed and DFT didn't. Put on the ground state's own cell, it changes the volume by +0.60% at 0 K and +1.65% at 300 K. In r²SCAN that moves the gap by +2 and +3 meV, with a slope of +0.004 meV/K near 300 K. A second learned potential, PET-MAD, gives its own expansion, likewise of a structure that it relaxed, by which the gap in r²SCAN moves by +2 and +5 meV, with a slope of +0.005 meV/K. Such potentials' expansions are typically 10 to 20% off measurement.", "In all, the gap lies −299 meV from the static crystal's at 0 K, and −412 meV at 300 K. Near 300 K it changes by −0.639 meV/K: −0.643 by vibrations and +0.004 by expansion. With r²SCAN's static gap of 2.91 eV, that leaves 2.50 eV at 300 K.", "The phonons were calculated in one supercell, of 66 atoms and with one wave vector for its electrons, and interpolated to a mesh of 8×8×8, with a correction for longer polar waves. Halving that mesh moves the shifts at 0 and 300 K by 30 and 8 meV, and the slope by 0.09 meV/K. The sum's broadening, of 20 meV, makes the polar phonons' part of the slope a tenth or two too steep. The interpolation has the atoms' dipoles but not their quadrupoles, which overstates the piezoelectric coupling to sound, and can steepen the gap's fall by a few hundredths of a meV/K. Spin–orbit coupling is left out, which with Bi can change an edge and its shift."], "on_the_method": {"caveats": ["A second learned potential, PET-MAD, gives its own expansion, likewise of a structure that it relaxed, by which the gap in r²SCAN moves by +2 and +5 meV, with a slope of +0.005 meV/K. Such potentials' expansions are typically 10 to 20% off measurement."]}}, "run_times": {"this_calculation": ["Our DFT code, r²SCAN single point (33 atoms, 3×3×3 k-mesh): 17 s on 4 vCPUs (Intel Xeon).", "Our DFT code, r²SCAN single point, 7 runs (33 atoms, 5×5×5 k-mesh): 8 to 19 s each on 16 vCPUs, summing to 74 s.", "Our DFT code, r²SCAN DFPT permittivity and Born charges with their ground state (33 atoms, 3×3×3 k-mesh, 4×4×4 k-mesh for the field's response in a reduced basis): 5.5 min on 16 vCPUs (Intel Xeon).", "The learned potential PET-OMAD, relaxation, and quasi-harmonic phonons in supercells (33-atom unit cell): 91 s on 16 vCPUs (AMD EPYC).", "Our DFT code, r²SCAN single point with band energies, 3 runs (33 atoms, 3×3×3 k-mesh, bands at 9 k-points): 67 to 68 s each on 4 vCPUs (Intel Xeon), summing to 3.4 min.", "Our DFT code, r²SCAN single point with band energies, 4 runs (33 atoms, 3×3×3 k-mesh, bands at 9 k-points): 10 to 14 s each on 16 vCPUs (AMD EPYC), summing to 45 s.", "The learned potential PET-MAD, relaxation, and quasi-harmonic phonons in supercells (33-atom unit cell): 2.3 min on 16 vCPUs (AMD EPYC)."]}}